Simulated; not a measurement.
{"formula": "Co4Nb2O9", "space_group": "P-3c1", "property": "a calculation that gave no result", "of": "the electronic and static permittivities, Born charges and optical vibrations at Γ", "method": {"name": "the dielectric response, starting from the crystal as relaxed in r²SCAN+D3", "program": "our DFT code", "in_general": "Perturbation theory gives the electronic permittivity and, except in most magnets, the Born charges. Where it can't take the ground state's functional, another stands in. Harmonic vibrations give the ions' part. Against measurements, r²SCAN's electronic permittivity was typically 5% off (HSE06's 2%), at worst 31% high or 66% low, and the top frequency 3%. Across 120 crystals, r²SCAN's static permittivity was typically 4% off below 20, and 21% above. Our DFT code gives the electrons' response and force constants. A repeat uses VASP. Our own scripts take slopes where runs give only forces or Berry phases, impose symmetry and sum rules, find the modes, and apply Gonze and Lee's formulas."}, "notes": ["Its times may leave out other runs that it had begun."], "structure": {"cell": {"a": 5.133, "c": 14.069}, "sites": [["Co", "4d", "1/3", "2/3", 0.0159], ["Co", "4d", "1/3", "2/3", 0.3078], ["Nb", "4c", 0, 0, 0.1421], ["O", "6f", 0.2914, 0, 0.25], ["O", "12g", 0.0216, 0.3443, 0.9161]], "relaxed_in": "r²SCAN+D3", "starting_structure": "a measured one from the Crystallography Open Database"}, "notes_on_the_results": {"notes": ["The electrons did not reach self-consistency."]}, "run_times": {"this_calculation": ["Our DFT code, r²SCAN+D3 finite-difference Γ-point phonons with their ground state (30 atoms, 72 k-points, spin-polarised): 39 min on 16 vCPUs (AMD EPYC).", "Our DFT code, r²SCAN+D3 single point with Berry-phase polarisation, 2 runs (30 atoms, 192 k-points, spin-polarised): 2.1 to 11 min each on 16 vCPUs (AMD EPYC).", "Our DFT code, r²SCAN+D3 single point with Berry-phase polarisation, stopped by an error (30 atoms, 192 k-points, spin-polarised): 6.8 min on 16 vCPUs (AMD EPYC).", "Our DFT code, r²SCAN+D3 single point with Berry-phase polarisation, with its SCF unconverged, 2 runs (30 atoms, 192 k-points, spin-polarised): 8.6 to 37 min each on 16 vCPUs.", "Together these used 28 vCPU-hours."]}}